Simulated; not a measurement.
{"formula": "CuMnSbO6", "space_group": "P4_2nm", "property": "surface energy and band edges", "of": {"face": "(1 0 0)", "termination": "3 O, with CuMnSb at 0.88 Å beneath it as cut", "pattern": "2 of 2 that end so"}, "method": {"name": "r²SCAN+U (U = 1.7 eV on Mn) on a slab, with HSE06 for the band edges that are marked so", "program": "dft", "known_error": "Magnets with a gap are untested, and on ten faces of other crystals ionisation energies were on average 0.8 eV too low in r²SCAN and 0.4 eV off in HSE06, and up to 1.7 and 1.1 too low. No slab in those tests had a U."}, "notes": ["The slab was started in the crystal's magnetic order, and no other was tried at the face.", "The moments are sizes, for each element's outermost atoms, however deep those lie. Each is within a sphere whose radius is about 0.4 of its atom's shortest bond, so a change in that bond at the face changes the value by that alone.", "The cut breaks 4.9 Cu–O (1.97 Å), 4.9 Mn–O (1.90 Å) and 4.9 Sb–O (1.99 Å) bonds per nm², for the two new faces together.", "With a U, the d or f electrons at a face may have several states, and no other was sought.", "The slab is bare and stoichiometric. A learned potential (PET-OMat) chose its cut and starting positions, from which r²SCAN+U relaxed it, with its middle held. A reconstruction may have been missed.", "The values leave out spin–orbit coupling.", "The remaining notes are on the crystal's structure and ground state.", "r²SCAN binds monovalent Cu in oxides too weakly against divalent Cu and the metal, by about 0.1 eV for each Cu atom in our test against measurement. So it makes Cu₂O unstable against CuO and Cu, though the real one is stable.", "r²SCAN+U can choose the wrong magnetic order, or give one to a crystal that really has none."], "caution": "The crystal's structure or ground state is in some doubt; see the notes after the results.", "structure": {"cell": {"a": 4.517, "c": 8.99}, "sites": [["Cu", "2a", 0, 0, 0], ["Mn", "2a", 0, 0, 0.3321], ["Sb", "2a", 0, 0, 0.6675], ["O", "4c", 0.1892, 0.1892, 0.1715], ["O", "4c", 0.1921, 0.1921, 0.4951], ["O", "4c", 0.2012, 0.2012, 0.8336]], "relaxed_in": "r²SCAN+U (U = 1.7 eV on Mn)", "starting_structure": "a calculated one from the Alexandria database", "slab": {"atoms": 180, "thickness_A": 22.6, "surface_cell": {"a": 9.04, "b": 10.06, "gamma": 63.4}}}, "values": {"surface_energy_J_per_m2": 1.24, "ionisation_energy_eV": 7.91, "electron_affinity_eV": 7.3, "ionisation_energy_hse06_eV": 8.81, "electron_affinity_hse06_eV": 7.01, "gap_at_face_eV": 0.61, "tensile_surface_stress_averaged_over_directions_N_per_m": 2.6, "outer_atoms_move_out_from_slab_middle_A": {"O": 0.1}, "moment_within_spheres_of_topmost_atoms_μB": {"Cu": 0.04, "Mn": 2.6}, "their_moment_within_spheres_in_the_crystal_μB": {"Cu": 1.03, "Mn": 2.59}}, "ground_state": {"method": "r²SCAN+U", "program": "dft", "energy_above_hull_meV_per_atom": 22, "magnetic_order": "antiferromagnetic"}, "notes_on_the_results": {"notes": ["Another cut of this face gives 1.26 J/m².", "The remaining notes are on the crystal's structure and ground state.", "In its magnetic order, a distortion shifts atoms by up to 0.02 Å, which is averaged out in the structure that is given.", "The crystal has moments on Cu, which has no U, and in our tests on such compounds the gap in r²SCAN+U was typically a third of HSE06's."]}, "run_times": {"this_property": ["The learned potential PET-OMat, first guess at the structure, which DFT may not use (36 atoms): 11 s on 4 vCPUs (AMD EPYC).", "The learned potential PET-OMat, screening and relaxations of candidate slabs, 5 runs: from 12 s (at most 96 atoms) to 11 min (at most 200 atoms, 10 faces) on 16 vCPUs (AMD EPYC), summing to 20 min.", "r²SCAN+U relaxation in a fixed cell, 9 runs (spin-polarised, cell with vacuum): from 5.6 min (108 atoms, 9 k-points, 6 steps) to 24 min (108 atoms, 32 k-points, 6 steps) on 16 vCPUs (Intel Xeon), summing to 1.8 h.", "r²SCAN+U single point, 15 runs (spin-polarised): from 39 s (108 atoms, 4 k-points, cell with vacuum) to 37 min (216 atoms, 9 k-points, cell with vacuum) on 16 vCPUs, summing to 1.9 h.", "r²SCAN+U single point, 2 runs (108 atoms, 72 k-points, spin-polarised, cell with vacuum): 15 to 16 min each on 32 vCPUs (Intel Xeon).", "r²SCAN+U single point with band energies, 5 runs (spin-polarised): from 15 s (36 atoms, 60 k-points, bands at 1 k-point) to 44 min (216 atoms, 9 k-points, bands at 14 k-points, cell with vacuum) on 16 vCPUs, summing to 1.8 h.", "HSE06 single point with band energies (36 atoms, 30 k-points, bands at 3 k-points, spin-polarised): 99 s on 32 vCPUs (Intel Xeon).", "HSE06 single point, 3 runs (spin-polarised, cell with vacuum): from 19 min (108 atoms, 4 k-points) to 33 min (72 atoms, 10 k-points) on 16 vCPUs (Intel Xeon), summing to 78 min.", "Together these used 130 vCPU-hours.", "These runs were for 4 cuts of its faces together."]}}